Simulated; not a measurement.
{"formula": "Zr3Ru", "space_group": "P4/mmm", "property": "relaxed structure and formation energy", "method": {"name": "r²SCAN", "program": "dft", "known_error": "On alloys and other crystals with few anions or none in our tests, it missed measured formation enthalpies by 0.05 eV per atom and volumes by 1.5% on average. Its competing phases and elements may have used any of our builds. Put on one zero, their energies agreed within 0.13 meV per atom in nine of ten, but about one magnetic run in fifty ended in another state."}, "notes": ["A learned potential took the relaxation's first steps, and DFT finished it. No distortion of lower symmetry was looked for, except any that an order of spins or orbitals brings, so the crystal may be unstable against one.", "The hull is built from a list of measured and predicted phases of these elements, in the same method. Most of those were relaxed by a learned potential and then loosely by DFT, which in a few left the potential's cell as it was.", "In our tests the cohesive energies of 22 transition metals missed by 0.4 eV per atom on average, and a compound carries its elements' errors in proportion.", "The states at the Fermi level are averaged over about 0.1 eV.", "A label such as Zr1 counts that element's sites, in the structure's order.", "The formation energy is relative to ω-Zr (lower in r²SCAN than its usual form) and hcp Ru."], "structure": {"cell": {"a": 3.281, "c": 7.477}, "sites": [["Zr", "1a", 0, 0, 0], ["Zr", "2h", 0.5, 0.5, 0.2846], ["Ru", "1b", 0, 0, 0.5]], "relaxed_in": "r²SCAN", "before_relaxation": {"source": "a calculated one from the Alexandria database", "space_group": "P4/mmm", "cell": {"a": 3.287, "c": 7.493}, "sites": [["Zr", "1a", 0, 0, 0], ["Zr", "2h", 0.5, 0.5, 0.2831], ["Ru", "1b", 0, 0, 0.5]]}}, "values": {"formation_energy_eV_per_atom": -0.317, "energy_above_hull_meV_per_atom": 43, "cohesive_energy_eV_per_atom": 6.16, "band_gap_eV": 0.0, "states_at_fermi_level_per_eV_per_atom": 0.87, "unenhanced_sommerfeld_coefficient_mJ_per_K2_per_mol_of_atoms": 2.04, "density_g_per_cm3": 7.73, "volume_Å3_per_atom": 20.13, "magnetic_order": "none", "dimensions_of_bonding": 3, "is_polar": false, "nearest_neighbours_Å": {"Zr–Ru": 2.82, "Zr–Zr": 3.15}, "neighbours": {"Zr1": "12 Zr (8 at 3.15 and 4 at 3.28 Å)", "Zr2": "4 Ru at 2.82 Å and 9 Zr (4 at 3.15, 1 at 3.22 and 4 at 3.28 Å)", "Ru": "8 Zr at 2.82 Å and 4 Ru at 3.28 Å"}, "lowest_mixture_of_other_formulas": [{"formula": "ZrRu", "space_group": "Pm-3m", "share_of_atoms": 0.5, "formation_energy_eV_per_atom": -0.72, "structure_is_from": "the Materials Project"}, {"formula": "Zr", "share_of_atoms": 0.5}], "energy_above_that_mixture_meV_per_atom": 43}, "notes_on_the_results": {"notes": ["Another structure of this formula, one built by analogy with a form of Zr₃Fe, in space group Cmcm, lies 35 meV per atom above the crystal.", "The relaxed crystal is itself among the listed phases, one from Alexandria.", "No lower state came from starting with parallel or opposed spins."]}, "run_times": {"relaxation_and_ground_state": ["The learned potential PET-MAD, first guess at the structure, which DFT may not use (4 atoms): 11 s on 4 vCPUs (Intel Xeon).", "r²SCAN single point, 18 runs: from 4 s (4 atoms, 384 k-points, spin-polarised, light settings) to 16 s (8 atoms, 192 k-points, spin-polarised, light settings) on 4 vCPUs, summing to 2.8 min.", "r²SCAN relaxation (4 atoms, 486 k-points, 5 steps): 3 s on one H100 GPU.", "r²SCAN relaxation (4 atoms, 2,700 k-points, 5 steps): 14 s on 16 vCPUs (Intel Xeon).", "r²SCAN single point with band energies (4 atoms, 576 k-points, bands at 228 k-points): 11 s on 4 vCPUs (Intel Xeon 6975P-C).", "Together these used 16 vCPU-minutes and 3 s of an H100."]}}